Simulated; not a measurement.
{"formula": "BaCaPtSi3", "space_group": "Fmmm", "property": "Bader charges", "method": {"name": "r²SCAN, with Bader's analysis of the density", "program": "our DFT code", "known_error": "In our tests on over 100 crystals, our DFT code's and VASP's mean charges of an element differed by 0.01 e in the median, and by about 0.3 e at most, in perchlorates, where our DFT code's match a calculation with all the electrons."}, "notes": ["Sites are numbered by element in the order of the structure's list, and are given only where an element's atoms differ by 0.05 e or more.", "A Bader charge is not an oxidation state: in a salt it's usually smaller, and in an alloy it also counts how the atoms share the space.", "Our own script averages the atoms' charges, and gives any maximum of the density on a bond between two like atoms of a non-metal or metalloid to those atoms.", "Electrons between the atoms, as in an electride, count as an atom's unless the density has a maximum there.", "The values leave out spin–orbit coupling."], "structure": {"cell": {"a": 8.302, "b": 9.493, "c": 14.309}, "sites": [["Ba", "8h", 0, 0.2477, 0], ["Ca", "8f", 0.25, 0.25, 0.25], ["Pt", "8i", 0, 0, 0.1692], ["Si", "8i", 0, 0, 0.3313], ["Si", "16n", 0.2498, 0, 0.0878]], "relaxed_in": "r²SCAN", "starting_structure": "a calculated one from the Open Quantum Materials Database"}, "values": {"mean_charges_e": {"Ba": 1.23, "Ca": 1.47, "Pt": -1.86, "Si": -0.28}, "charges_of_unlike_sites_e": {"Si1": -0.15, "Si2": -0.34}, "mean_basin_volumes_Å3": {"Ba": 25.4, "Ca": 15.1, "Pt": 32.1, "Si": 22.8}}, "ground_state": {"method": "r²SCAN", "program": "our DFT code", "energy_above_hull_meV_per_atom": 44, "magnetic_order": "none"}, "run_times": {"this_property": ["Our DFT code, r²SCAN single point with Bader charges (12 atoms, 360 k-points): 13 s on 16 vCPUs (AMD EPYC)."]}}